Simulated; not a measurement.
{"formula": "IrSb3", "space_group": "Im-3", "property": "band gap", "method": {"name": "HSE06, without phonons or spin–orbit coupling, but for the values that name the coupling", "program": "dft", "known_error": "In our tests on nine compounds of Pd, Pt or Ir without moments, none an oxide, fluoride or chloride, HSE06 missed the measured gap by 0.3 eV on average, either way."}, "notes": ["In our tests on eight semiconductors of Ru or Ir, HSE06's gaps were 0.3 eV wider than measured on average, and r²SCAN's were the nearer in six.", "The change that spin–orbit coupling makes to the gap is from HSE06 made self-consistent with it."], "structure": {"cell": {"a": 9.327}, "sites": [["Ir", "8c", 0.25, 0.25, 0.25], ["Sb", "24g", 0, 0.1534, 0.3397]], "relaxed_in": "r²SCAN", "starting_structure": "a measured one from the Crystallography Open Database"}, "values": {"band_gap_eV": 0.68, "gap_type": "direct", "valence_top_at": "Γ", "conduction_bottom_at": "Γ", "least_direct_gap_eV": 0.68, "band_gap_with_spin_orbit_eV": 0.69, "least_direct_gap_with_spin_orbit_eV": 0.69}, "ground_state": {"method": "r²SCAN", "program": "dft", "energy_above_hull_meV_per_atom": 0, "band_gap_eV": 0.36, "band_gap_with_spin_orbit_eV": 0.37, "magnetic_order": "none"}, "notes_on_the_results": {"notes": ["The coupling changes the ground state's gap, and its direct gaps on average, by so little that the bands are taken not to be inverted by it."]}, "run_times": {"this_property": ["HSE06 single point with band energies, 2 runs (16 atoms): 26 s (3×3×3 k-mesh, bands at 2 k-points) and 48 s (32 k-points, bands at 1 k-point) on 16 vCPUs (AMD EPYC).", "HSE06+SOC single point (16 atoms, 3×3×3 k-mesh): 97 s on 32 vCPUs (AMD EPYC).", "Together these used 71 vCPU-minutes."]}}